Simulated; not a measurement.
{"formula": "In3SbTe2", "space_group": "I4/mmm", "property": "Mössbauer parameters", "of": {"nucleus": "121Sb"}, "method": {"name": "r²SCAN+rVV10", "program": "dft", "known_error": "In our tests its isomer shifts missed 16 measured ones by 0.5 mm/s on average, and its quadrupole couplings missed 83 measured ones of various elements, three of them Sb's, by 10% in the median."}, "notes": ["The parameters are for atoms at rest. Velocities are for the γ ray of 37.13 keV. The coupling is eQVzz, for the ground level's tabulated quadrupole moment Q of −543 mb (Stone, IAEA, INDC(NDS)-0833, 2021).", "The isomer shift is against InSb, from the density at the nucleus by a straight line that is fitted to the measured shifts of 16 sites. In our tests that line put InSb itself at +0.47 mm/s, and not at zero. How well it ranks similar crystals hasn't been tested.", "Spin–orbit coupling is left out, which can move the gradients at and beside In, Sb and Te. In our tests it moved some heavy elements' by next to nothing, and Bi's in Bi₂Se₃ by over half."], "caution": "Some of these results are doubtful; see the notes after them.", "values": {"sites": {"Sb": {"isomer_shift_mm_per_s": -0.76, "quadrupole_coupling_mm_per_s": -2.77, "Vzz_1e21_V_per_m2": 6.33, "asymmetry": 0, "Vzz_axis": "along c (towards a neighbouring In)"}}}, "structure": {"cell": {"a": 4.33, "c": 18.442}, "sites": [["In", "2a", 0, 0, 0], ["In", "4e", 0, 0, 0.3382], ["Sb", "2b", 0, 0, 0.5], ["Te", "4e", 0, 0, 0.1707]], "relaxed_in": "r²SCAN+rVV10", "starting_structure": "a calculated one from the Alexandria database"}, "ground_state": {"method": "r²SCAN+rVV10", "program": "dft", "energy_above_hull_meV_per_atom": 51, "magnetic_order": "none"}, "notes_on_the_results": {"notes": ["At Sb, a coarser mesh of k-points changes the quadrupole coupling by 0.14 mm/s.", "By Löwdin's projections, Sb's valence shell holds 1.55 s and 3.44 p electrons, of which the p orbital along the axis of Vzz holds 1.12 electrons, and the two across it 1.16 each on average. These counts move charge from anions to cations, so they compare only between sites with like neighbours, and to about 0.03 electron. In our tests an imbalance of under 0.2 electron followed the gradient poorly. In a few test crystals an s electron was worth about −19 mm/s of shift, and a p electron +1.", "The remaining notes are on the crystal's structure and ground state.", "Another structure of this formula, one from the Materials Project in space group Immm, lies 7 meV per atom below the crystal."]}, "run_times": {"this_property": ["r²SCAN+rVV10 single point with electric field gradients (6 atoms, 2,352 k-points): 11 s on 16 vCPUs (AMD EPYC).", "r²SCAN+rVV10 single point with electric field gradients (6 atoms, 1,125 k-points): 22 s on 4 vCPUs (AMD EPYC).", "r²SCAN+rVV10 single point (6 atoms, 512 k-points): 17 s on 4 vCPUs (AMD EPYC).", "Together these used 5.5 vCPU-minutes."]}}